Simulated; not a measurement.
{"title": "On fluorinated bixbyite In₂O₃(111), with 3.4 F per nm², one In atom takes 2 Cl in exchange for the surface's halide", "sort": "ligand exchange", "process": "A model of a step in thermal atomic layer etching. Materials and reagents are varied systematically, so this pair needn't be a known or workable etch.", "surface": "fluorinated bixbyite In₂O₃(111), with 3.4 F per nm². The reacting atom is one of the top In atoms, chosen for its bonds to F. It starts with 3 O and 3 F as neighbours, of which no F is terminal.", "notation": "Each energy is that of its equation's right side less the left, so it's negative where energy is released. What isn't in square brackets is a gas.", "series": [{"series": "On fluorides and fluorinated surfaces, a metal atom takes 2 Cl in exchange for the surface's halide", "what_changes": "the surface", "here": "fluorinated bixbyite In₂O₃(111), with 3.4 F per nm²"}, {"series": "On fluorinated bixbyite In₂O₃(111), with 3.4 F per nm², one In atom takes 2 of an anionic ligand in exchange for the surface's halide", "what_changes": "the ligand", "here": "Cl"}, {"series": "On fluorinated bixbyite In₂O₃(111), with 3.4 F per nm², one In atom takes one Cl after another", "what_changes": "their number", "here": 2}], "method": {"slab": "The slab was cut from the bulk crystal, with 3 trilayers, of which the lowest is held. Some of the top layer's O were each exchanged for two F, at places that were sought with the learned potential PET-MAD and ranked in r²SCAN+rVV10. Its back has the same ending, which is held too. For this record DFT relaxed all but the 43 held atoms of the slab's 126 (In₄₈O₆₆F₁₂), in a periodic cell of 14.32 by 14.32 Å at 120° (1.78 nm²) that is 27.5 Å high.", "dft": "Plane-wave PAW DFT in our DFT code, with a cutoff of 570 eV (around which the plane waves fade out), a 2×2 mesh of k-points shifted from Γ by 0.5 and 0.5 of a step, Gaussian smearing of 0.02 eV and a dipole correction. Each gas is one molecule in a box, at the same cutoff. Structures were converged on r²SCAN+rVV10's own forces, to 0.03 eV/Å unless a doubt says otherwise, by our optimiser, in which a learned potential only chooses the next point. Each energy is then a single point with a search for lower electronic states, magnetic ones included. The values in HSE06-D3(BJ), rev-vdW-DF2, RPBE and ωB97M-V are such single points on r²SCAN+rVV10's structures, and not those methods' own minima or saddles. RPBE has no dispersion term, so can put a state that dispersion binds, as it does a large adsorbed molecule, far too high.", "search": "Each changed surface was searched with the potential PET-MAD-S 1.6, learned from r²SCAN without spin, with D3(BJ) added, in 144 to 576 relaxations from random starts, short hot dynamics, ligands placed anew and hops of anions. Only forms in which every ligand is whole and bonded to the reacting atom, and no other metal atom has moved by over 1.6 Å, were counted. Those counts include a deeper search, from new starts and with more moves of anions, for the surface with 2 Cl on its In atom and 2 F fewer and the surface without its In atom and 3 F. The vacancy was also searched without the limit on moves, which gained 0.1 eV at most. Molecules' shapes and spins were searched with the learned potential OrbMol-v2. DFT relaxed the lowest one or few of each, and its own lowest is given. A lower form may exist."}, "known_errors": ["This sort missed our check against the temperatures at which chlorosilanes and TiCl₄ begin to etch fluoride powders, which tests only an order. Over 17 cases, the energy of an atom's whole removal from one flat face in r²SCAN+rVV10 put 28 of 38 like pairs (74%) in the measured order, where the mark was 75% and chance gives 50%. Those cases rest on seven slabs, and no other ligand or sort of surface was tested.", "A search with twice the effort and another seed led DFT to a form of one of the changed surfaces over 0.1 eV lower in 11 of 46 repeated cases (by up to 1.33 eV). Those repeats were made without any deeper search. On halides, slabs with 1.5 to 2.1 times the atoms changed 12 cases' energies by 0.076 eV on average (2.1% of their mean size), and by at most 0.22. VASP, on the same structures and where it found the same total moments, changed 26 cases' energies by 0.035 eV on average (1.3% of their mean size), and by at most 0.18. A finer k-mesh changed 24 cases' energies by 0.007 eV on average (0.2% of their mean size), and by at most 0.08.", "With two or more ligands on the atom, one search alone can miss a far lower form. ", "Molecules and crystals passed our check of the changes between like cases, against measured or tabulated enthalpies, which include the vibrations that these energies lack. r²SCAN+rVV10's mean errors, with their shares of the enthalpies' mean size, were 0.17 eV (5%) for 19 sublimations of halides, 0.10 eV (9%) for 13 gaseous dimers and adducts, 0.31 eV (33%) for 9 gas reactions that each exchange two to four F for Cl (half of it from InF₃ alone) and 0.33 eV (35%) for 4 reactions that form gaseous acetylacetonates. In the first two groups its values mostly lie above the enthalpies. On r²SCAN+rVV10's structures the four shares were 4, 8, 50 and 52% in HSE06-D3(BJ); 11, 10, 39 and 46% in rev-vdW-DF2; 43, 42, 41 and 53% in RPBE; 4, 5, 35 and 24% in ωB97M-V.", "Energies are electronic ones, extrapolated to no smearing, with no zero-point, thermal or entropy terms and no spin–orbit coupling. They hold for this slab and coverage, and the slab's size wasn't varied for this case.", "These are differences between minima. No barrier was calculated, nor any decomposition of the ligands, and each gas is the one written molecule, though some would condense or form larger ones."], "values": [{"quantity": "energy to take up the last ligand from its acid", "definition": "[the surface with 1 Cl on its In atom and 1 F fewer] + HCl → [the surface with 2 Cl on its In atom and 2 F fewer] + HF", "eV": {"r²SCAN+rVV10": -0.31, "HSE06-D3(BJ)": -0.52, "rev-vdW-DF2": -0.31, "RPBE": -0.11, "ωB97M-V": -0.36}, "agreement": "The 4 methods with dispersion agree on the sign, and span 0.21 eV, or 68% of r²SCAN+rVV10's value. RPBE, without dispersion, has the same sign as r²SCAN+rVV10."}, {"quantity": "energy for the atom to leave with its ligands", "definition": "[the surface with 2 Cl on its In atom and 2 F fewer] → [the surface without its In atom and 3 F] + InFCl₂", "eV": {"r²SCAN+rVV10": 6.09, "HSE06-D3(BJ)": 5.84, "rev-vdW-DF2": 5.0, "RPBE": 3.02, "ωB97M-V": 6.16}, "agreement": "The 4 methods with dispersion agree on the sign, and span 1.16 eV, or 19% of r²SCAN+rVV10's value. RPBE, without dispersion, has the same sign as r²SCAN+rVV10."}, {"quantity": "energy for the atom to leave as its plain halide", "definition": "[the starting surface] → [the surface without its In atom and 3 F] + InF₃", "eV": {"r²SCAN+rVV10": 6.65, "HSE06-D3(BJ)": 6.17, "rev-vdW-DF2": 5.54, "RPBE": 3.88, "ωB97M-V": 6.68}, "agreement": "The 4 methods with dispersion agree on the sign, and span 1.14 eV, or 17% of r²SCAN+rVV10's value. RPBE, without dispersion, has the same sign as r²SCAN+rVV10."}, {"quantity": "energy of the whole removal from this site", "definition": "[the starting surface] + 2 HCl → [the surface without its In atom and 3 F] + InFCl₂ + 2 HF", "eV": {"r²SCAN+rVV10": 5.39, "HSE06-D3(BJ)": 4.75, "rev-vdW-DF2": 4.33, "RPBE": 2.72, "ωB97M-V": 5.37}, "agreement": "The 4 methods with dispersion agree on the sign, and span 1.06 eV, or 20% of r²SCAN+rVV10's value. RPBE, without dispersion, has the same sign as r²SCAN+rVV10."}, {"quantity": "dimerisation energy of the product", "definition": "2 InFCl₂ → (InFCl₂)₂", "eV": {"r²SCAN+rVV10": -2.14, "HSE06-D3(BJ)": -1.95, "rev-vdW-DF2": -1.77, "RPBE": -1.38, "ωB97M-V": -2.08}, "agreement": "The 4 methods with dispersion agree on the sign, and span 0.37 eV, or 17% of r²SCAN+rVV10's value. RPBE, without dispersion, has the same sign as r²SCAN+rVV10."}, {"quantity": "energy to take up the last ligand from another reagent", "definition": "[the surface with 1 Cl on its In atom and 1 F fewer] + SiCl₄ → [the surface with 2 Cl on its In atom and 2 F fewer] + SiFCl₃", "eV": {"r²SCAN+rVV10": -0.86, "HSE06-D3(BJ)": -0.95, "rev-vdW-DF2": -0.78, "RPBE": -0.58, "ωB97M-V": -0.88}, "agreement": "The 4 methods with dispersion agree on the sign, and span 0.17 eV, or 20% of r²SCAN+rVV10's value. RPBE, without dispersion, has the same sign as r²SCAN+rVV10."}, {"quantity": "energy of the whole removal from this site by that reagent", "definition": "[the starting surface] + 2 SiCl₄ → [the surface without its In atom and 3 F] + InFCl₂ + 2 SiFCl₃", "eV": {"r²SCAN+rVV10": 4.3, "HSE06-D3(BJ)": 3.88, "rev-vdW-DF2": 3.37, "RPBE": 1.8, "ωB97M-V": 4.32}, "agreement": "The 4 methods with dispersion agree on the sign, and span 0.95 eV, or 22% of r²SCAN+rVV10's value. RPBE, without dispersion, has the same sign as r²SCAN+rVV10."}], "notes": ["In the search for the surface with 2 Cl on its In atom and 2 F fewer, the learned potential met a form 0.46 eV below its own lowest, in which a ligand was no longer bonded to the reacting atom, and which DFT didn't calculate. That form was passed over, so the state may be metastable."], "states": {"about": "All of these are r²SCAN+rVV10's, unless a key names another method. An atom's number is its place in the cell, and a bonded neighbour is any atom within about 1.3 times the sum of the covalent radii. A slab's gap and edges are those of the whole thin slab at its k-points, surface states and underside included, so they aren't the material's own. Those points omit Γ, so they can overstate even the slab's gap, and serve only to compare states. Where a molecule has no bound empty level, its LUMO is a state of its box. The dipole is the whole cell's, and is positive where its positive end is on top. Numbers differ from state to state. Positions are those of the reacting atom, its ligands and their bonded neighbours, or of the atoms around a vacancy, with the vacuum along +z.", "each": [{"state": "the starting surface", "formula": "In₄₈O₆₆F₁₂", "bonded_neighbours_Å": {"In102": "O85 2.11, O86 2.11, O84 2.11, F122 2.22, F123 2.22, F121 2.22"}, "bonds_that_tie_it_to_the_surface_Å": {"In102": [2.11, 2.11, 2.11, 2.22, 2.22, 2.22]}, "bader_charges_e": {"In102": 2.03}, "gap_eV": {"r²SCAN+rVV10": 1.99, "HSE06-D3(BJ)": 2.96}, "band_edges_from_the_vacuum_eV": {"r²SCAN+rVV10": {"highest_filled": -7.25, "lowest_empty": -5.26}, "HSE06-D3(BJ)": {"highest_filled": -7.94, "lowest_empty": -4.98}}, "dipole_e_Å": 0.04, "positions_Å": "O84 15.99 0.97 12.30; O85 14.33 -1.93 12.30; O86 12.65 0.96 12.30; In102 14.32 0.00 13.16; F121 14.38 1.89 14.32; F122 12.66 -0.89 14.32; F123 15.92 -0.99 14.32"}, {"state": "the surface with 1 Cl on its In atom and 1 F fewer", "formula": "In₄₈O₆₆ClF₁₁", "bonded_neighbours_Å": {"In102": "O84 2.10, O86 2.11, O85 2.11, F121 2.23, F122 2.23, Cl126 2.62"}, "bonds_that_tie_it_to_the_surface_Å": {"In102": [2.1, 2.11, 2.11, 2.23, 2.23]}, "ligands'_bonds_to_metal_atoms_Å": ["Cl: Cl126–In101 2.84, Cl126–In102 2.62, Cl126–In111 2.63"], "rise_from_its_starting_place_Å": 0.01, "bader_charges_e": {"In102": 1.97, "Cl126": -0.62}, "gap_eV": {"r²SCAN+rVV10": 2.02, "HSE06-D3(BJ)": 2.98}, "dipole_e_Å": 0.03}, {"state": "the surface with 2 Cl on its In atom and 2 F fewer", "formula": "In₄₈O₆₆Cl₂F₁₀", "bonded_neighbours_Å": {"In102": "O84 2.10, O85 2.10, O86 2.11, F121 2.23, Cl126 2.66, Cl125 2.66"}, "bonds_that_tie_it_to_the_surface_Å": {"In102": [2.1, 2.1, 2.11, 2.23]}, "ligands'_bonds_to_metal_atoms_Å": ["Cl: Cl125–In101 2.75, Cl125–In102 2.66, Cl125–In111 2.64", "Cl: Cl126–In100 2.83, Cl126–In102 2.66, Cl126–In109 2.59"], "rise_from_its_starting_place_Å": 0.03, "bader_charges_e": {"In102": 1.91, "Cl125": -0.62, "Cl126": -0.62, "sum over the ligands": -1.24}, "gap_eV": {"r²SCAN+rVV10": 2.03, "HSE06-D3(BJ)": 3.0}, "band_edges_from_the_vacuum_eV": {"r²SCAN+rVV10": {"highest_filled": -7.29, "lowest_empty": -5.25}, "HSE06-D3(BJ)": {"highest_filled": -7.98, "lowest_empty": -4.98}}, "dipole_e_Å": 0.02, "positions_Å": "O84 15.98 0.98 12.32; O85 14.32 -1.92 12.31; O86 12.67 0.95 12.35; In100 12.58 3.08 13.11; In101 12.52 -3.05 13.10; In102 14.35 -0.02 13.19; In109 16.26 2.96 13.47; In111 10.79 0.19 13.47; F121 16.00 -1.02 14.32; Cl125 12.61 -1.02 14.95; Cl126 14.40 1.97 14.97"}, {"state": "HCl", "formula": "HCl", "bonded_neighbours_Å": {"H1": "Cl2 1.28"}, "bader_charges_e": {"H1": 0.29, "Cl2": -0.29}}, {"state": "HF", "formula": "HF", "bonded_neighbours_Å": {"H1": "F2 0.92"}, "bader_charges_e": {"H1": 0.72, "F2": -0.72}}, {"state": "the surface without its In atom and 3 F", "formula": "In₄₇O₆₆F₉", "other_starts_relaxed_by_dft_lie_higher_by_eV": [0.38, 0.4, 0.47], "bonded_neighbours_Å": {"O86": "In110 2.06, In61 2.08, In100 2.13", "O85": "In109 2.06, In59 2.08, In101 2.13", "O84": "In108 2.06, In60 2.08, In99 2.13", "F120": "In110 2.12, In101 2.21", "F121": "In109 2.12, In99 2.21", "In110": "O86 2.06, O92 2.15, O89 2.15, O117 2.16, F120 2.12", "In109": "O85 2.06, O91 2.15, O88 2.15, O119 2.16, F121 2.12", "In108": "O84 2.06, O90 2.15, O87 2.15, O118 2.16, F122 2.12"}, "gap_eV": {"r²SCAN+rVV10": 1.71, "HSE06-D3(BJ)": 2.71}, "dipole_e_Å": 0.43, "positions_Å": "O84 16.06 0.93 12.23; O85 14.26 -1.97 12.23; O86 12.65 1.04 12.23; In108 16.14 2.71 13.27; In109 15.75 -2.93 13.27; In110 11.07 0.22 13.27; F120 12.13 -1.15 14.48; F121 16.41 -1.32 14.48"}, {"state": "InFCl₂", "formula": "InCl₂F", "bonded_neighbours_Å": {"In1": "F2 1.93, Cl3 2.29, Cl4 2.29"}, "bader_charges_e": {"In1": 1.76, "F2": -0.7, "Cl3": -0.53, "Cl4": -0.53}, "homo_lumo_gap_eV": {"r²SCAN+rVV10": 4.85, "HSE06-D3(BJ)": 5.8}, "positions_Å": "In1 8.02 7.58 8.13; F2 8.06 6.80 6.37; Cl3 6.53 6.69 9.64; Cl4 9.46 9.30 8.56"}, {"state": "InF₃", "formula": "InF₃", "bonded_neighbours_Å": {"In1": "F4 1.92, F3 1.92, F2 1.92"}, "bader_charges_e": {"In1": 2.05, "F4": -0.68}}, {"state": "(InFCl₂)₂", "formula": "In₂Cl₄F₂", "bonded_neighbours_Å": {"In1": "F6 2.10, F2 2.10, Cl4 2.29, Cl3 2.29", "In5": "F2 2.10, F6 2.10, Cl8 2.29, Cl7 2.29"}, "bader_charges_e": {"In1": 1.82, "In5": 1.82, "F6": -0.74, "Cl8": -0.54}}, {"state": "SiCl₄", "formula": "SiCl₄", "bonded_neighbours_Å": {"Si1": "Cl3 2.02, Cl2 2.02, Cl5 2.02, Cl4 2.02"}, "bader_charges_e": {"Si1": 3.03, "Cl5": -0.76}}, {"state": "SiFCl₃", "formula": "SiCl₃F", "bonded_neighbours_Å": {"Si1": "F2 1.57, Cl3 2.01, Cl4 2.01, Cl5 2.01"}, "bader_charges_e": {"Si1": 3.14, "F2": -0.86, "Cl5": -0.76}}]}, "run_times": ["r²SCAN+rVV10 relaxation in our DFT code, with the learned potential PET-MAD choosing the steps, 11 runs (122 to 126 atoms): 87 to 196 s each on 16 vCPUs (AMD EPYC).", "r²SCAN+rVV10 single point in our DFT code, with a search for lower electronic states, 11 runs (122 to 126 atoms): 194 to 360 s each on 16 vCPUs (AMD EPYC).", "search for low forms with the learned potential PET-MAD and D3(BJ), 7 runs (122 to 126 atoms): 1,019 to 3,901 s each on 16 vCPUs (AMD EPYC, Intel Xeon).", "search for low forms with the learned potential PET-MAD and D3(BJ) (126 atoms): 1,986 s on 32 vCPUs (AMD EPYC).", "rev-vdW-DF2 single point in our DFT code, with a search for lower electronic states, 5 runs (122 to 126 atoms): 163 to 227 s each on 16 vCPUs (AMD EPYC).", "RPBE single point in our DFT code, with a search for lower electronic states, 5 runs (122 to 126 atoms): 143 to 217 s each on 16 vCPUs (AMD EPYC).", "HSE06-D3(BJ) single point in our DFT code, with a search for lower electronic states, 3 runs (122 to 126 atoms): 30 to 34 s each on one H200.", "ωB97M-V single point in our DFT code, with a search for lower electronic states, 3 runs (122 to 126 atoms): 99 to 112 s each on one H200.", "HSE06-D3(BJ) single point in our DFT code, with a search for lower electronic states, 2 runs (122 to 126 atoms): 34 to 37 s each on one H100.", "ωB97M-V single point in our DFT code, with a search for lower electronic states, 2 runs (122 to 126 atoms): 108 to 114 s each on one H100.", "search for a molecule's low forms with the learned potential OrbMol-v2, 7 runs (2 to 7 atoms): 9 to 25 s each on 8 vCPUs (AMD EPYC, Intel Xeon).", "r²SCAN+rVV10 relaxation of a molecule in our DFT code, with the learned potential OrbMol-v2 choosing the steps, 7 runs (2 to 8 atoms): 12 to 20 s each on 16 vCPUs (AMD EPYC).", "r²SCAN+rVV10 single point of a molecule in our DFT code, with a search for lower electronic states, 6 runs (2 to 5 atoms): 29 to 37 s each on 8 vCPUs (AMD EPYC).", "rev-vdW-DF2 single point of a molecule in our DFT code, with a search for lower electronic states, 6 runs (2 to 5 atoms): 18 to 26 s each on 8 vCPUs (AMD EPYC).", "RPBE single point of a molecule in our DFT code, with a search for lower electronic states, 6 runs (2 to 5 atoms): 9 to 12 s each on 8 vCPUs (AMD EPYC).", "HSE06-D3(BJ) single point of a molecule in our DFT code, with a search for lower electronic states, 6 runs (2 to 5 atoms): 17 to 28 s each on 8 vCPUs (AMD EPYC).", "ωB97M-V single point of a molecule in our DFT code, with a search for lower electronic states, 6 runs (2 to 5 atoms): 58 to 99 s each on 8 vCPUs (AMD EPYC).", "r²SCAN+rVV10 single point of a molecule in our DFT code, with a search for lower electronic states (8 atoms): 24 s on 16 vCPUs (AMD EPYC).", "rev-vdW-DF2 single point of a molecule in our DFT code, with a search for lower electronic states (8 atoms): 18 s on 16 vCPUs (AMD EPYC).", "RPBE single point of a molecule in our DFT code, with a search for lower electronic states (8 atoms): 11 s on 16 vCPUs (AMD EPYC).", "HSE06-D3(BJ) single point of a molecule in our DFT code, with a search for lower electronic states (8 atoms): 10 s on one H200.", "ωB97M-V single point of a molecule in our DFT code, with a search for lower electronic states (8 atoms): 17 s on one H200."]}